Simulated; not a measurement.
{"formula": "La2Ni16Cu", "space_group": "R3m", "property": "electric field gradients and quadrupole couplings", "method": {"name": "r²SCAN", "program": "our DFT code", "known_error": "In our tests on 74 crystals, none a known magnet or with a U, 83 quadrupole couplings lay typically 10% from the measured ones, but small ones can be far off, and in four salts with nearly degenerate d orbitals Fe's Mössbauer splittings were mostly 1.6 to 3 times too large."}, "notes": ["The gradients are for atoms at rest. Vzz is the tensor's principal value of largest size. A coupling is the size of eQVzz/h, for the isotope's tabulated quadrupole moment Q (Stone, IAEA, INDC(NDS)-0833, 2021). A site's number counts its element's sites in the structure's order.", "The gradients are those of the magnetic state, whose order, uneven filling of the orbitals or slight distortion can give a site a gradient or an asymmetry that the structure's symmetry forbids. Where it makes a site's atoms differ, the largest is given. An NQR line leaves out the hyperfine field of that order, which would split it.", "The remaining notes are on the crystal's structure and ground state.", "r²SCAN can give a metal moments that are too large, or that the real one lacks, and can choose the wrong order."], "caution": "Some of these results are doubtful; see the notes after them.", "values": {"sites": {"La1": {"Vzz_1e21_V_per_m2": 6.65, "asymmetry": 0.0, "isotope": "139La", "quadrupole_coupling_size_MHz": 33.1, "highest_NQR_line_MHz": 7.1}, "La2": {"Vzz_1e21_V_per_m2": 6.26, "asymmetry": 0.0, "isotope": "139La", "quadrupole_coupling_size_MHz": 31.2, "highest_NQR_line_MHz": 6.69}, "Ni1": {"Vzz_1e21_V_per_m2": -0.5, "asymmetry": 0.0, "isotope": "61Ni", "quadrupole_coupling_size_MHz": 1.95, "highest_NQR_line_MHz": 0.974}, "Ni2": {"Vzz_1e21_V_per_m2": 1.53, "asymmetry": 0.94, "isotope": "61Ni", "quadrupole_coupling_size_MHz": 6.01, "highest_NQR_line_MHz": 3.42}, "Ni3": {"Vzz_1e21_V_per_m2": 0.99, "asymmetry": 0.06, "isotope": "61Ni", "quadrupole_coupling_size_MHz": 3.86, "highest_NQR_line_MHz": 1.93}, "Ni4": {"Vzz_1e21_V_per_m2": 1.73, "asymmetry": 0.9, "isotope": "61Ni", "quadrupole_coupling_size_MHz": 6.79, "highest_NQR_line_MHz": 3.83}, "Ni5": {"Vzz_1e21_V_per_m2": 1.84, "asymmetry": 0.64, "isotope": "61Ni", "quadrupole_coupling_size_MHz": 7.22, "highest_NQR_line_MHz": 3.85}, "Cu": {"Vzz_1e21_V_per_m2": 2.27, "asymmetry": 0.0, "Vzz_axis": "along c (towards a neighbouring Ni)", "isotope": "63Cu", "quadrupole_coupling_size_MHz": 12.1, "highest_NQR_line_MHz": 6.04}}}, "structure": {"cell": {"a": 8.357, "c": 12.06}, "sites": [["La", "3a", 0, 0, 0], ["La", "3a", 0, 0, 0.315], ["Ni", "3a", 0, 0, 0.5587], ["Ni", "9b", 0.1639, 0.8361, 0.8344], ["Ni", "9b", 0.1653, 0.8347, 0.4898], ["Ni", "9b", 0.1689, 0.8311, 0.1459], ["Ni", "18c", -0.0002, 0.2865, 0.6565], ["Cu", "3a", 0, 0, 0.7541]], "relaxed_in": "r²SCAN", "starting_structure": "a calculated one from the Alexandria database"}, "ground_state": {"method": "r²SCAN", "program": "our DFT code", "energy_above_hull_meV_per_atom": 25, "magnetic_order": "ferromagnetic"}, "notes_on_the_results": {"notes": ["By Löwdin's projections, Cu's d orbitals hold 9.75 electrons, and dxy + dx²−y² − (dxz + dyz)/2 − dz² is 0.00, with z along the axis of Vzz. These counts move charge from anions to cations, so they compare only between sites with like neighbours, and to about 0.03 electron. A positive imbalance makes Vzz more positive, but uneven p orbitals, which aren't counted, often outweigh it.", "The gradient at Ni1, Ni2, Ni3, Ni4 and Ni5 is less sure than the known error says. In our repeats of gradients over 0.3 × 10²¹ V/m² that passed our other checks, our DFT code's and VASP's sizes differed by over a quarter at 17 of 48 sites of Ni and 12 of 44 of Ir, against 4% of all others.", "At La1, La2, Ni1, Ni2, Ni3, Ni4 and Ni5, a coarser mesh of k-points may change the gradient by up to a quarter, or by 0.04 × 10²¹ V/m² where it is small.", "Where the asymmetry is near 1, Vzz's sign and axis say little."]}, "run_times": {"this_property": ["Our DFT code, r²SCAN single point with electric field gradients, 2 runs (19 atoms, spin-polarised): 3.0 min (400 k-points) and 5.8 min (864 k-points) on 16 vCPUs (Intel Xeon).", "Our DFT code, r²SCAN single point (19 atoms, 400 k-points, spin-polarised): 5.1 min on 16 vCPUs (Intel Xeon).", "Together these used 3.7 vCPU-hours."]}}